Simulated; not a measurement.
{"material": "amorphous SiO₂/largely crystalline HfO₂ with an oxide layer of 50% Ce and 50% Mg", "family": "dipole layers between amorphous silica and largely crystalline hafnia", "design": {"dopant": "Ce", "codopant": "Mg", "share": 50}, "added_cations_1e14_per_cm2": {"Ce": 3.63, "Mg": 3.63}, "method": "Learned potentials made this structure. NEP89 quenched the two films, and PET-MAD relaxed them, and then, with every mass set to 25 u, melted the middle of the stack at 5000 K, held it at 3200 K for 4.5 ps, cooled it to 1400 K in 9 ps and then to 100 K, and relaxed it. r²SCAN at 500 eV (PAW, Γ point, dipole correction) then relaxed it for up to 12 steps, towards 0.12 eV/Å. Atoms tagged 0 stayed where the potentials put them, and those tagged 2 moved as one body. The undoped stacks' and crystalline oxides' values were calculated beforehand in the DFT code, with the same PAW files. A threshold shift is the vacuum step of a blank, which is the same stack with a layer of HfO₂, less this stack's.", "check_against_measurements": "This method missed its check: for six elements, differences between mean shifts were 0.32 V off, where 0.25 was allowed and predicting no change gives 0.44. That supports a large change's direction, and not its size. The other quantities are unchecked. No measured shift was compared for Ce.", "limits": "There is no silicon channel, gate metal or fixed charge, and the layer was put at the interface by hand. The potentials have no explicit long-range electrostatics. PET-MAD's energies favour large dipoles more than r²SCAN's do, so it probably exaggerates differences between layers. The slab's free faces can set its gap. The melt's height is fixed by an assumed volume for each oxide, which the added thickness mostly repeats.", "note": "This is one small glass. Its step scatters from glass to glass by 0.6 to 1.2 V, depending on the layer, so only the mean of many is a prediction. A state's shares are as the DFT code divides it among the atoms, and another division would give other shares.", "zero_of_the_shifts": "The blank only adds HfO₂ to HfO₂, which should shift nothing, yet its vacuum step lies 0.26 ± 0.05 V from that of the stack with no layer, for an unknown cause. So the zero of these shifts is unsure by about that much, and those from the blank were mostly more negative than the measured ones.", "threshold_shift_of_all_cells_V": {"mean": -0.422, "standard_error": 0.064, "cells": 125, "mean_from_the_stack_with_no_layer": -0.147}, "r2SCAN": {"vacuum_step_hafnia_less_silica_eV": -0.769, "slab_gap_eV": 0.88, "highest_filled_state_shares": {"O": 0.95, "Si": 0.0, "Hf": 0.05, "Mg": 0.0, "Ce": 0.0}, "lowest_empty_state_shares": {"O": 0.04, "Si": 0.0, "Hf": 0.0, "Mg": 0.0, "Ce": 0.95}, "threshold_shift_V": -0.921, "largest_force_left_eV_per_angstrom": 0.2, "dopants": {"Ce": {"effective_coordination_number": 4.52, "oxygen_bond_angstrom": 2.218, "share_of_its_oxygens_on_Si": 0.32, "share_of_its_oxygens_on_Hf": 0.68}, "Mg": {"effective_coordination_number": 3.9, "oxygen_bond_angstrom": 2.038, "share_of_its_oxygens_on_Si": 0.83, "share_of_its_oxygens_on_Hf": 0.17}}, "Si_O_Si_bridges": 38, "oxygens_on_one_Si": 20, "O_O_bonds": 0}, "structure_from_the_learned_potentials": {"cell_angstrom": [10.5, 10.5, 29.0], "elements": "O O O O O O O O O Si O O Si Si O Si Si Si O O O O O O O Si O O O O O Si O O O O O O O O O O Si Si Si O Si O O O Si O O O Si Si O O Si Si Si O Si O Si Si O O Si O Si Si O Hf O O O O O O O Hf Hf O O O Hf Hf O Hf O O O Hf Hf O Hf O O O Hf O O O O O O Hf O O O O Hf O O Hf O Hf Hf O O O O Hf O Hf O O O O O Hf O Hf Hf O Hf Hf O Hf O Hf O O O O Mg O O Ce O Ce O Ce O O Ce Mg O Mg O O O Mg", "tags": "10010001001010111010110111011000110111100011001000000010111011111011000022212112122111212112221111111212121121222111112212211211122222122122212211111111111111111111", "positions_angstrom": [[1.885, 1.866, 10.611], [7.977, 2.748, 7.068], [0.426, 9.484, 7.65], [1.748, 0.813, 17.719], [2.584, 2.646, 5.94], [4.185, 0.449, 6.402], [9.515, 9.741, 5.464], [2.09, 3.429, 12.734], [2.039, 4.202, 7.967], [7.746, 1.691, 8.264], [3.073, 7.847, 18.228], [6.371, 1.012, 7.807], [2.511, 0.739, 9.614], [0.568, 9.525, 6.024], [6.72, 1.502, 14.704], [5.325, 5.089, 9.919], [3.343, 4.231, 13.386], [9.56, 9.828, 8.438], [6.522, 10.071, 10.393], [1.297, 8.131, 5.527], [8.626, 6.078, 10.296], [4.123, 0.63, 9.846], [8.597, 4.931, 5.827], [1.714, 6.199, 10.07], [7.622, 1.938, 9.879], [1.911, 1.891, 12.238], [0.085, 3.268, 6.439], [9.527, 1.05, 15.145], [5.75, 6.261, 11.0], [8.351, 9.051, 7.683], [9.152, 0.88, 8.268], [5.559, 10.349, 7.06], [7.088, 4.091, 12.506], [1.51, 1.79, 15.17], [2.138, 6.81, 7.702], [1.895, 9.806, 10.043], [9.631, 9.034, 9.843], [6.289, 1.613, 12.036], [2.909, 4.537, 14.952], [9.245, 4.48, 8.41], [2.243, 1.184, 8.093], [7.773, 6.522, 7.778], [0.436, 0.842, 14.397], [8.309, 7.518, 13.865], [9.147, 3.828, 6.902], [1.614, 5.299, 5.644], [5.848, 3.223, 12.116], [8.038, 7.598, 5.441], [1.598, 0.23, 5.691], [6.657, 4.666, 9.037], [1.607, 3.85, 6.448], [4.051, 5.562, 8.96], [10.165, 6.702, 6.807], [6.602, 9.758, 5.92], [7.324, 0.815, 11.048], [1.216, 6.734, 6.367], [3.054, 0.832, 12.737], [2.899, 8.196, 13.194], [5.024, 9.761, 9.857], [2.69, 1.112, 6.524], [3.917, 5.339, 15.985], [8.836, 8.753, 14.741], [9.342, 9.026, 11.513], [4.31, 8.744, 10.892], [2.025, 2.062, 16.674], [8.066, 5.465, 8.958], [5.006, 3.731, 10.791], [8.674, 0.058, 11.651], [8.619, 6.443, 6.405], [5.19, 9.317, 8.292], [2.451, 5.576, 8.715], [8.099, 9.102, 6.071], [5.519, 3.919, 21.742], [4.05, 7.42, 23.129], [2.754, 2.173, 23.504], [6.938, 9.05, 19.821], [5.196, 9.17, 23.555], [9.448, 2.794, 18.922], [8.475, 3.957, 15.877], [8.049, 3.921, 21.552], [8.838, 6.738, 16.359], [6.636, 5.67, 22.032], [1.385, 2.173, 22.029], [1.274, 1.993, 19.933], [9.146, 5.357, 19.06], [0.727, 5.882, 17.429], [1.386, 9.172, 22.027], [8.002, 1.957, 16.049], [10.447, 2.17, 23.556], [2.937, 0.563, 19.399], [8.683, 0.251, 17.649], [2.755, 9.174, 23.502], [2.753, 5.676, 23.503], [4.049, 0.42, 23.132], [7.757, 3.874, 19.467], [3.77, 9.527, 15.819], [0.43, 4.38, 18.826], [6.649, 4.222, 17.813], [4.021, 2.191, 19.279], [4.642, 3.216, 13.292], [9.247, 8.786, 16.686], [2.799, 7.422, 21.544], [4.553, 10.04, 18.688], [5.194, 5.669, 23.554], [9.463, 8.155, 18.677], [8.004, 5.672, 23.508], [6.846, 2.059, 19.846], [2.167, 8.403, 15.139], [0.269, 3.922, 21.742], [5.435, 9.473, 13.439], [0.27, 7.422, 21.742], [10.448, 9.171, 23.555], [9.3, 7.421, 23.134], [3.654, 2.173, 16.461], [1.317, 9.468, 19.781], [7.762, 7.243, 19.351], [8.202, 8.083, 12.276], [1.235, 7.574, 18.706], [4.048, 3.919, 23.132], [8.05, 0.421, 21.55], [6.325, 1.731, 17.267], [8.006, 2.173, 23.509], [8.051, 7.42, 21.55], [4.849, 3.131, 17.797], [1.322, 5.827, 19.876], [6.637, 2.172, 22.034], [1.193, 6.681, 14.472], [6.839, 6.93, 14.304], [3.75, 4.801, 17.493], [2.799, 0.422, 21.546], [5.521, 0.422, 21.742], [9.302, 0.42, 23.133], [0.271, 0.421, 21.738], [1.385, 5.673, 22.028], [4.738, 8.403, 17.228], [5.196, 2.17, 23.559], [6.637, 9.171, 22.032], [6.51, 0.185, 18.608], [5.523, 7.42, 21.741], [9.299, 3.921, 23.136], [8.005, 9.174, 23.507], [7.107, 5.575, 16.28], [2.797, 3.922, 21.548], [10.447, 5.672, 23.557], [6.43, 6.982, 17.661], [5.406, 4.885, 15.522], [2.675, 9.581, 11.874], [9.189, 6.141, 13.643], [3.82, 6.967, 15.807], [5.043, 7.463, 12.672], [1.167, 3.344, 17.201], [10.478, 5.343, 15.479], [6.477, 9.487, 17.019], [10.127, 0.722, 19.337], [3.462, 5.67, 12.674], [1.014, 9.846, 14.45], [4.846, 0.667, 14.384], [1.664, 6.737, 12.444], [0.317, 8.378, 11.846], [0.996, 8.044, 9.796], [0.486, 1.37, 12.849], [6.767, 5.623, 20.006], [0.717, 8.499, 16.765], [8.054, 5.606, 12.0]]}, "structure_after_r2SCAN": {"cell_angstrom": [10.5, 10.5, 29.0], "elements": "O O O O O O O O O Si O O Si Si O Si Si Si O O O O O O O Si O O O O O Si O O O O O O O O O O Si Si Si O Si O O O Si O O O Si Si O O Si Si Si O Si O Si Si O O Si O Si Si O Hf O O O O O O O Hf Hf O O O Hf Hf O Hf O O O Hf Hf O Hf O O O Hf O O O O O O Hf O O O O Hf O O Hf O Hf Hf O O O O Hf O Hf O O O O O Hf O Hf Hf O Hf Hf O Hf O Hf O O O O Mg O O Ce O Ce O Ce O O Ce Mg O Mg O O O Mg", "tags": "10010001001010111010110111011000110111100011001000000010111011111011000022212112122111212112221111111212121121222111112212211211122222122122212211111111111111111111", "positions_angstrom": [[1.865, 1.847, 10.581], [7.977, 2.748, 7.068], [0.426, 9.484, 7.65], [2.005, 0.524, 17.387], [2.584, 2.646, 5.94], [4.185, 0.449, 6.402], [9.515, 9.741, 5.464], [1.997, 3.388, 12.7], [2.039, 4.202, 7.967], [7.746, 1.691, 8.264], [2.968, 7.824, 17.437], [6.371, 1.012, 7.807], [2.55, 0.734, 9.604], [0.568, 9.525, 6.024], [6.855, 1.695, 14.448], [5.318, 5.061, 9.894], [3.318, 4.164, 13.246], [9.56, 9.828, 8.438], [6.553, 10.018, 10.348], [1.297, 8.131, 5.527], [8.637, 6.072, 10.284], [4.16, 0.644, 9.838], [8.597, 4.931, 5.827], [1.72, 6.222, 10.066], [7.612, 1.939, 9.874], [1.873, 1.841, 12.203], [0.085, 3.268, 6.439], [9.563, 0.838, 15.174], [5.766, 6.195, 10.999], [8.351, 9.051, 7.683], [9.152, 0.88, 8.268], [5.559, 10.349, 7.06], [7.084, 3.958, 12.406], [1.443, 1.848, 15.075], [2.138, 6.81, 7.702], [1.947, 9.796, 10.004], [9.698, 9.018, 9.816], [6.208, 1.518, 11.946], [2.982, 4.456, 14.834], [9.245, 4.48, 8.41], [2.243, 1.184, 8.093], [7.773, 6.522, 7.778], [0.479, 0.735, 14.378], [8.484, 7.458, 13.618], [9.147, 3.828, 6.902], [1.614, 5.299, 5.644], [5.814, 3.137, 12.009], [8.038, 7.598, 5.441], [1.598, 0.23, 5.691], [6.657, 4.666, 9.037], [1.607, 3.85, 6.448], [4.051, 5.562, 8.96], [10.165, 6.702, 6.807], [6.602, 9.758, 5.92], [7.328, 0.775, 10.999], [1.216, 6.734, 6.367], [3.043, 0.805, 12.68], [3.003, 8.142, 13.174], [5.025, 9.752, 9.857], [2.69, 1.112, 6.524], [4.162, 5.161, 15.744], [9.011, 8.692, 14.483], [9.436, 9.091, 11.458], [4.3, 8.721, 10.871], [2.231, 1.885, 16.478], [8.066, 5.465, 8.958], [4.986, 3.669, 10.693], [8.714, 0.092, 11.591], [8.619, 6.443, 6.405], [5.19, 9.317, 8.292], [2.451, 5.576, 8.715], [8.099, 9.102, 6.071], [5.71, 3.62, 21.411], [4.241, 7.12, 22.798], [2.945, 1.873, 23.173], [7.067, 8.731, 19.55], [5.387, 8.87, 23.224], [9.679, 2.598, 18.629], [8.76, 3.903, 15.427], [8.24, 3.621, 21.221], [8.915, 6.618, 16.039], [6.827, 5.37, 21.702], [1.576, 1.873, 21.698], [1.506, 1.632, 19.624], [9.247, 5.17, 18.753], [0.785, 5.684, 17.097], [1.578, 8.872, 21.696], [8.027, 1.99, 15.868], [10.638, 1.87, 23.225], [3.161, 0.171, 19.076], [8.778, 0.067, 17.684], [2.946, 8.875, 23.171], [2.944, 5.376, 23.172], [4.24, 0.12, 22.801], [7.958, 3.616, 19.139], [4.151, 9.384, 15.547], [0.589, 4.239, 18.537], [7.045, 3.659, 17.269], [4.216, 1.809, 18.931], [4.585, 3.122, 13.14], [9.071, 8.678, 16.455], [2.991, 7.122, 21.214], [4.793, 9.648, 18.393], [5.385, 5.369, 23.223], [9.581, 7.897, 18.443], [8.195, 5.373, 23.177], [7.002, 1.799, 19.473], [2.302, 8.336, 15.259], [0.46, 3.622, 21.412], [5.698, 9.468, 13.278], [0.462, 7.122, 21.41], [10.639, 8.872, 23.224], [9.491, 7.121, 22.804], [3.831, 1.977, 16.113], [1.52, 9.188, 19.459], [7.902, 6.931, 19.052], [8.313, 8.085, 12.097], [1.211, 7.418, 18.307], [4.239, 3.619, 22.802], [8.241, 0.122, 21.219], [6.344, 1.239, 16.907], [8.197, 1.874, 23.178], [8.242, 7.12, 21.219], [5.061, 2.795, 17.501], [1.478, 5.665, 19.536], [6.828, 1.872, 21.703], [1.328, 6.706, 14.392], [7.037, 6.78, 14.027], [4.138, 4.582, 17.249], [2.99, 0.122, 21.215], [5.712, 0.122, 21.411], [9.493, 0.12, 22.802], [0.462, 0.122, 21.407], [1.576, 5.373, 21.698], [5.003, 8.168, 16.906], [5.387, 1.871, 23.228], [6.828, 8.871, 21.701], [6.757, -0.062, 18.443], [5.714, 7.121, 21.41], [9.49, 3.621, 22.805], [8.196, 8.874, 23.176], [7.277, 5.388, 15.866], [2.988, 3.622, 21.217], [10.638, 5.372, 23.226], [6.51, 6.6, 17.331], [5.58, 4.683, 15.126], [2.394, 9.534, 11.96], [9.393, 6.101, 13.343], [4.14, 6.782, 15.496], [5.018, 7.467, 12.61], [1.615, 3.158, 17.226], [10.617, 5.218, 15.107], [6.952, 9.053, 16.832], [10.38, 0.49, 19.032], [3.44, 5.588, 12.524], [1.283, 9.842, 14.426], [4.99, 0.625, 14.14], [1.722, 6.714, 12.326], [0.446, 8.542, 11.845], [1.082, 8.074, 9.633], [0.465, 1.252, 12.814], [6.875, 5.277, 19.638], [0.623, 8.46, 16.56], [7.977, 5.506, 11.918]]}, "run_times": ["melt and quench of 2 cells with the learned potential PET-MAD, 64 runs (164 atoms): 2,116 to 5,305 s each on 4 vCPUs (AMD EPYC, Intel Xeon).", "r²SCAN relaxation, 128 runs (164 atoms): 418 to 20,547 s each on 16 vCPUs (AMD EPYC, Intel Xeon).", "HSE06 single point, 4 runs (164 atoms): 503 to 865 s each on 16 vCPUs (AMD EPYC, Intel Xeon)."]}